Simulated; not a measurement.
{"formula": "LiAcCu2As2", "space_group": "P-3m1", "property": "band gap", "method": {"name": "HSE06, without phonons or spin–orbit coupling, but for the values that name the coupling", "program": "dft", "known_error": "In our tests HSE06 closed several narrow gaps, of up to 0.3 eV, and an optical one of 0.75 eV. A zero can also be false where the real crystal has a lower symmetry."}, "values": {"band_gap_eV": 0.0, "band_gap_with_spin_orbit_eV": 0.0}, "structure": {"cell": {"a": 4.232, "c": 7.211}, "sites": [["Li", "1a", 0, 0, 0], ["Ac", "1b", 0, 0, 0.5], ["Cu", "2d", "1/3", "2/3", 0.152], ["As", "2d", "1/3", "2/3", 0.7808]], "relaxed_in": "r²SCAN", "starting_structure": "a calculated one from the Alexandria database"}, "ground_state": {"method": "r²SCAN", "program": "dft", "energy_above_hull_meV_per_atom": 0, "band_gap_eV": 0.0, "band_gap_with_spin_orbit_eV": 0.0, "magnetic_order": "none"}, "notes_on_the_results": {"notes": ["The valence and conduction bands overlap, by at least 0.11 eV.", "When HSE06 is made self-consistent with spin–orbit coupling, any gap is still under 0.05 eV."]}, "run_times": {"this_property": ["HSE06 single point with band energies (6 atoms, 196 k-points, bands at 3 k-points): 39 s on 16 vCPUs (Intel Xeon).", "HSE06+SOC single point with band energies (6 atoms, 196 k-points, bands at 1 k-point): 3.0 h on 32 vCPUs (Intel Xeon).", "Together these used 96 vCPU-hours."]}}